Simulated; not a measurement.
{"material": "amorphous Sn₅₆Ga₂₂Zn₁₃In₉ oxide", "family": "amorphous oxide semiconductors", "design": {"base": "Sn", "second": "Zn", "second_percent": 13, "third": "In", "third_percent": 9, "fourth": "Ga", "fourth_percent": 22}, "nominal_atomic_percent": {"Ga": 8.1, "In": 3.31, "O": 63.17, "Sn": 20.63, "Zn": 4.79}, "method": "One cell of this glass, which learned potentials quenched from the melt and DFT then relaxed. One cell's values scatter about the glass's. Springs kept the hot anions from pairing. So fast a quench leaves more disorder than a real glass has, and the composition may really crystallise or unmix. VASP then calculated the cells in r²SCAN+rVV10 at one k-point, without spin. A cell counts as relaxed if no force is over 0.15 eV/Å. A learned potential proposes how the ions follow a strain or a field, and directions in which it slides are pinned. That can leave one cell's modulus a fifth too high. The moduli are Voigt's averages, an upper bound. Neighbours are counted within 1.32 times the cation's usual distance to its three nearest anions, and their means are over the cations. The mean bond length averages each kind of bond's median. The formation energy is from the elements' crystals and molecules, whose runs had their own cutoff and k-meshes, with no correction. The electrons' responses are plain r²SCAN's. ε∞ is from our DFT code, by perturbation theory on a 3×3×3 mesh, with the cells as VASP had relaxed them. The ions' part of κ is VASP's, with Born charges from a finite field at one k-point. The spectrum is VASP's, of independent electrons on a 3×3×3 mesh, with the empty bands raised by HSE06's shift. Tauc's line is fitted where α is 30,000 to 200,000 per cm, and no gap is given where it ends well below the cells' lowest transitions. The index is at 633 nm, from our DFT code's ε∞, with that spectrum's dispersion.", "check_against_measurements": {"summary": "Against measurements on dense films and bulk glasses of oxides and oxynitrides, this method's mean error, and its root-mean-square error in a change, were: density 1% low and 5% (45 cases); Young's modulus 18% low and 21% (29 cases); index 1% high and 3% (34 cases); dielectric constant κ 3% low and 37% (76 cases); Tauc gap 13% low and 23% (31 cases, and 1 with no value). Over amorphous materials of all sorts, they were 1% high and 2% for 50 bond lengths, and 1% high and 13% for 53 coordination numbers. No formation energy or thermal conductivity was compared. Those cases had ε∞ from VASP's finite field at one k-point, so the index and κ with our DFT code's ε∞ haven't been compared with measurements.", "properties": {"density": {"bar": "met", "least_change_taken_as_resolved": "12%"}, "Young's modulus": {"bar": "missed, with an error in a change of 21% (23% among films), against a bar of 11% and 64% for predicting no change", "least_change_taken_as_resolved": "26%"}, "refractive index": {"bar": "missed, with an error in a change of 4.1% among films, against a bar of 3.5% and 19% for predicting no change", "least_change_taken_as_resolved": "7%"}, "dielectric constant κ": {"bar": "missed, with an error in a change of 37% (45% among films), against a bar of 15% and 90% for predicting no change", "least_change_taken_as_resolved": "57%"}, "mean bond length": {"bar": "missed, with an error in a change of 2.7% among films, against a bar of 2% and 22% for predicting no change", "least_change_taken_as_resolved": "4%"}, "mean coordination number": {"bar": "missed, with an error in a change of 13% (15% among films), against a bar of 10% and 69% for predicting no change", "least_change_taken_as_resolved": "17%"}}}, "atoms_in_the_cell": {"Ga": 7, "In": 3, "O": 62, "Sn": 21, "Zn": 5}, "density_g_per_cm3": 6.217, "youngs_modulus_gpa": 112.705, "mean_coordination": 5.333, "mean_bond_length_angstrom": 2.032, "formation_energy_ev_per_atom": -1.774, "static_dielectric_constant": 15.432, "refractive_index": 2.078, "bulk_modulus_gpa": 106.869, "shear_modulus_gpa": 42.555, "electronic_dielectric_constant": 4.126, "hse06_gap_between_levels_at_gamma_ev": 2.612, "failures": [], "structure_from_the_learned_potential": {"cubic_cell_side_angstrom": 10.758, "positions_angstrom": {"Ga": [[3.6, 4.844, 6.1], [4.075, 5.421, 10.172], [5.157, 0.83, 0.519], [1.583, 4.288, 1.116], [0.795, 1.486, 5.511], [9.192, 4.657, 9.365], [5.074, 7.394, 5.79]], "In": [[6.554, 4.239, 1.207], [0.199, 9.437, 0.068], [6.913, 1.397, 3.496]], "O": [[2.002, 2.806, 2.17], [1.809, 4.463, 6.396], [0.688, 8.365, 4.395], [7.096, 8.679, 8.176], [5.303, 5.587, 6.279], [3.858, 3.704, 7.72], [8.993, 4.257, 6.389], [10.087, 1.212, 6.639], [9.103, 2.723, 8.908], [1.664, 1.81, 7.537], [2.544, 1.589, 4.808], [3.611, 8.751, 1.479], [8.329, 4.021, 0.196], [5.542, 2.841, 2.331], [0.583, 7.172, 7.22], [7.032, 7.433, 5.478], [5.026, 1.273, 4.365], [7.785, 4.935, 3.254], [5.466, 9.902, 10.425], [3.251, 6.98, 6.098], [3.212, 5.194, 1.106], [4.942, 6.961, 9.985], [3.372, 9.602, 4.021], [9.306, 9.022, 6.205], [3.783, 1.445, 9.828], [6.658, 3.167, 7.496], [8.452, 2.063, 2.156], [10.485, 5.444, 4.522], [1.789, 3.248, 10.307], [7.952, 7.957, 0.3], [3.684, 0.988, 1.644], [5.272, 4.055, 10.169], [10.601, 1.839, 0.731], [1.42, 0.142, 9.861], [10.003, 9.005, 9.004], [6.702, 8.574, 2.654], [0.13, 4.746, 8.45], [7.884, 2.458, 4.972], [0.375, 8.217, 1.777], [10.632, 2.646, 4.092], [3.405, 9.201, 8.446], [1.184, 10.679, 1.75], [1.798, 8.028, 10.259], [8.483, 0.0, 10.503], [6.458, 1.659, 10.107], [9.932, 6.448, 10.017], [4.457, 0.931, 7.351], [3.726, 4.346, 4.147], [7.968, 5.804, 8.501], [5.223, 9.32, 5.984], [4.956, 7.225, 3.932], [0.111, 5.133, 1.614], [7.686, 0.369, 7.457], [9.053, 7.523, 3.407], [2.546, 5.501, 9.114], [5.762, 5.948, 1.979], [7.722, 10.356, 4.539], [6.257, 0.172, 1.912], [2.199, 6.878, 3.129], [0.123, 0.134, 4.248], [9.285, 10.157, 2.302], [2.08, 10.195, 6.436]], "Sn": [[7.07, 6.82, 3.475], [0.933, 6.666, 9.131], [8.441, 7.63, 9.208], [5.192, 2.592, 8.699], [9.115, 3.955, 4.362], [0.104, 6.58, 2.943], [7.265, 9.389, 6.264], [2.006, 1.452, 0.533], [7.626, 9.615, 1.243], [8.393, 2.275, 6.984], [3.926, 5.912, 2.852], [1.786, 8.251, 6.082], [3.911, 0.144, 5.541], [8.638, 2.011, 0.016], [1.993, 8.995, 2.7], [3.727, 2.424, 3.251], [2.762, 0.309, 8.341], [1.879, 3.656, 8.277], [9.521, 9.359, 4.224], [3.901, 8.559, 10.238], [10.321, 1.223, 2.624]], "Zn": [[0.038, 5.335, 6.437], [6.948, 5.083, 7.061], [4.955, 9.235, 2.877], [6.856, 10.476, 9.129], [9.782, 10.334, 7.614]]}}, "structure_relaxed_by_dft": {"cubic_cell_side_angstrom": 10.745, "positions_angstrom": {"Ga": [[3.6, 4.83, 6.085], [4.076, 5.416, 10.144], [5.157, 0.852, 0.542], [1.566, 4.29, 1.098], [0.79, 1.502, 5.501], [9.182, 4.654, 9.357], [5.067, 7.381, 5.795]], "In": [[6.549, 4.226, 1.208], [0.174, 9.439, 0.059], [6.904, 1.391, 3.508]], "O": [[2.007, 2.814, 2.163], [1.797, 4.44, 6.362], [0.674, 8.36, 4.371], [7.08, 8.663, 8.178], [5.306, 5.571, 6.276], [3.851, 3.698, 7.709], [8.961, 4.265, 6.372], [10.078, 1.228, 6.647], [9.093, 2.716, 8.897], [1.667, 1.804, 7.521], [2.539, 1.576, 4.794], [3.612, 8.725, 1.49], [8.329, 4.025, 0.206], [5.52, 2.814, 2.298], [0.581, 7.168, 7.205], [7.032, 7.419, 5.478], [5.02, 1.272, 4.369], [7.753, 4.919, 3.261], [5.5, 9.884, 10.457], [3.238, 6.96, 6.102], [3.19, 5.214, 1.088], [4.954, 6.959, 9.957], [3.354, 9.574, 4.032], [9.297, 9.006, 6.201], [3.799, 1.441, 9.83], [6.652, 3.167, 7.484], [8.441, 2.064, 2.16], [10.467, 5.444, 4.504], [1.781, 3.238, 10.28], [7.972, 7.944, 0.307], [3.665, 0.962, 1.662], [5.27, 4.044, 10.157], [10.59, 1.84, 0.731], [1.425, 0.142, 9.855], [9.99, 8.991, 8.98], [6.681, 8.552, 2.642], [0.126, 4.739, 8.431], [7.894, 2.441, 4.966], [0.372, 8.195, 1.741], [10.631, 2.652, 4.077], [3.474, 9.226, 8.455], [1.178, 10.668, 1.765], [1.811, 8.046, 10.226], [8.494, 10.741, 10.497], [6.473, 1.667, 10.111], [9.93, 6.439, 10.016], [4.453, 0.946, 7.336], [3.734, 4.334, 4.135], [7.955, 5.796, 8.487], [5.212, 9.309, 5.983], [4.942, 7.207, 3.936], [0.071, 5.101, 1.616], [7.669, 0.368, 7.452], [9.025, 7.508, 3.391], [2.543, 5.498, 9.09], [5.748, 5.938, 1.968], [7.698, 10.334, 4.543], [6.246, 0.172, 1.937], [2.179, 6.859, 3.128], [0.1, 0.14, 4.261], [9.259, 10.144, 2.303], [2.078, 10.16, 6.449]], "Sn": [[7.045, 6.808, 3.472], [0.937, 6.67, 9.118], [8.432, 7.614, 9.195], [5.195, 2.591, 8.687], [9.107, 3.949, 4.343], [0.082, 6.575, 2.917], [7.253, 9.375, 6.272], [2.003, 1.452, 0.54], [7.597, 9.601, 1.235], [8.377, 2.27, 6.98], [3.911, 5.908, 2.841], [1.775, 8.229, 6.044], [3.902, 0.14, 5.537], [8.63, 2.011, 0.015], [1.985, 8.978, 2.686], [3.719, 2.419, 3.252], [2.765, 0.314, 8.34], [1.869, 3.654, 8.251], [9.496, 9.342, 4.218], [3.917, 8.555, 10.239], [10.303, 1.212, 2.623]], "Zn": [[0.026, 5.338, 6.424], [6.984, 5.08, 6.998], [4.949, 9.26, 2.88], [6.851, 10.464, 9.125], [9.789, 10.324, 7.598]]}}, "run_times": ["r²SCAN response to a field in our DFT code, 4 runs (98 to 103 atoms): 29 to 35 s each on one H100."]}